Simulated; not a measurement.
{"formula": "Li4SnRuO6", "space_group": "C2", "property": "refractive index and optical absorption", "method": {"name": "r²SCAN by independent particles, moved to HSE06's gap, without excitons, local fields, phonons or spin–orbit coupling", "program": "dft", "known_error": "We have no test on magnets, and in our tests on 54 other crystals with direct gaps over 1.2 eV, it missed the refractive index measured below the gap by 3% on average."}, "notes": ["Spin–orbit coupling, which is left out, may change the gap and this spectrum.", "The onsets share the error of HSE06's gap. In our one test on a magnet of a 4d or 5d metal HSE06's gap was about 2 eV wider than the measured one, and in 44 magnetic insulators of 3d metals it missed by 0.7 eV on average.", "Coordinates of k are in the reciprocal axes of the conventional cell.", "The remaining notes are on the crystal's structure and ground state.", "The magnetic orders were compared without spin–orbit coupling, which is strong on Ru, and can change which is lowest.", "r²SCAN can choose the wrong magnetic order, or give one to a crystal that really has none."], "caution": "Some of these results are doubtful; see the notes after them.", "values": {"refractive_index_at_long_wavelengths": 2.17, "electronic_permittivity": 4.73, "refractive_index_at_589_nm": 3.13, "refractive_index_at_589_nm_by_polarisation": {"nearly perpendicular to the ab plane": 2.11, "at 27° from b": 2.71, "at 27° from a": 4.56}, "birefringence_at_long_wavelengths": 0.396, "birefringence_at_589_nm": 2.451, "abbe_number": null, "onset_of_direct_absorption_at_1_per_μm_eV": 2.07, "onset_above_band_gap_eV": 0.04, "onset_of_direct_absorption_at_10_per_μm_eV": 2.14, "direct_absorption_at_589_nm_per_μm": 4.2, "efficiency_of_an_ideal_solar_cell_0.5_μm_thick_by_direct_absorption_percent": 13.8}, "structure": {"cell": {"a": 5.244, "b": 9.032, "c": 5.148, "beta": 109.78}, "sites": [["Li", "2a", 0, 0, 0], ["Li", "2a", 0, 0.3172, 0], ["Li", "2a", 0, 0.687, 0], ["Li", "2b", 0, 0.167, 0.5], ["Sn", "2b", 0, 0.4985, 0.5], ["Ru", "2b", 0, 0.8337, 0.5], ["O", "4c", 0.2275, 0.6692, 0.7364], ["O", "4c", 0.2445, 0.8383, 0.2653], ["O", "4c", 0.2441, 0.9862, 0.7314]], "relaxed_in": "r²SCAN", "starting_structure": "a calculated one from the Open Quantum Materials Database"}, "ground_state": {"method": "r²SCAN", "program": "dft", "energy_above_hull_meV_per_atom": 20, "magnetic_order": "ferromagnetic", "kind_of_order_is_decided_in_this_method": false}, "notes_on_the_results": {"notes": ["Every transition is moved up by 1.55 eV, which makes the least direct gap 2.07 eV, as in HSE06. The band gap in HSE06 is 2.03 eV, and without phonons nothing is absorbed between the two.", "The transition across r²SCAN's least direct gap, at a point near k = (0.22, 0.88, −0.17), is weak: its Kane energy 2|p|²/m is 0.08 eV, as a mean over polarisations. No transition at that point up to 3.0 eV higher has a mean Kane energy of 1 eV. But absorption is strong just above that gap, so the transition across the least direct gap doesn't describe the edge.", "Some polarisation reaches 1 per μm at 2.07 eV, and at 2.16 eV all of them do, a spread of 0.09 eV. The first polarisation lies at 32° from a and the last nearly perpendicular to the ab plane, 89° apart.", "Up to 9 eV, the mean ε₂, smoothed by 0.1 eV, has peaks of 7.0 at 2.3 eV, 2.4 at 5.0 eV and 6.9 at 7.6 eV.", "Light of 589 nm lies above the direct gap, so the index there is the real part of a complex one, which we haven't tested and which can change fast with the wavelength. The mean index doesn't rise from 656 nm to 486, where it is 2.53 and 1.08, so it has no Abbe number.", "The mean indices, the absorption, its onsets and the efficiency are from n and k averaged over the three principal polarisations, whose permittivities are the eigenvalues of the complex tensor. The electronic permittivity is the mean of those eigenvalues in the static limit, and so needn't be the mean index squared. At 589 nm the three polarisations have indices of 2.11, 2.72 and 4.56, and coefficients 4πk/λ of 0.17, 0.82 and 12 per μm. The onsets that are given for single polarisations are for linear ones, which needn't be these. Where the polarisations differ much, a real film or powder can be far from their mean, depending on its grains' size and orientation.", "Sunlight (AM1.5G) offers 13.9 mA/cm² above the band gap of 2.03 eV, of which a film 500 nm thick on a mirror, with no reflection at its front, absorbs 8.7. With only the radiative loss of a perfect absorber with that gap, a film's efficiency would be 13.8%. That is as uncertain as the absorption near the edge.", "At photon energies where a polarisation has a negative ε₁ and an ε₂ under 0.05, it reflects light and hardly absorbs it, so its k counts as zero in the absorption, the onsets and the efficiency.", "The shift exceeds the gap that it corrects, so the strength of the absorption near the edge is uncertain. Where that absorption is strong, the index is uncertain too, even at long wavelengths. In a magnet one shift for all transitions is crude, and those within an ion's own shell, which colour many such crystals, are missing. Its magnetic order, with its orbitals, has less symmetry than the given structure, and so adds to any difference between polarisations. Domains, or warmth, would average that part out.", "HSE06 can hold up moments and open a false gap in a compound of a 4d or 5d metal that is really a metal, as many ruthenates and molybdates are.", "The remaining notes are on the crystal's structure and ground state.", "The magnetic order is undecided, since an order that lay near or below parallel spins in rougher runs has no final run on this structure.", "A distortion to a lower symmetry strains the crystal by up to 0.8% and shifts atoms by up to 0.05 Å, which is averaged out in the structure that is given.", "Without a U, the gap in r²SCAN of a compound with moments on an open d shell can be several times too narrow."]}, "run_times": {"this_property": ["HSE06 single point with band energies (12 atoms, 4×4×4 k-mesh, bands at 7 k-points, spin-polarised): 51 s on 16 vCPUs (Intel Xeon).", "r²SCAN single point with independent-particle optics (12 atoms, 7×7×7 k-mesh, 75 bands, k·p interpolation between the k-points, spin-polarised): 90 s on 16 vCPUs (Intel Xeon).", "r²SCAN single point with independent-particle optics (12 atoms, 7×7×7 k-mesh, 1 k-point for the optics, 21 empty bands, spin-polarised): 1.8 min on 16 vCPUs (Intel Xeon).", "Together these used 66 vCPU-minutes."]}}